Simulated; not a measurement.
{"formula": "GaTe", "space_group": "C2/m", "property": "the gap and the moments in a hybrid functional", "method": {"name": "a hybrid functional, starting from the crystal as relaxed in r²SCAN+rVV10", "program": "dft", "settings": {"hybrid": "r2SCAN0"}, "run_in": "r²SCAN0", "as_run": ["The DFT code calculated the crystal as relaxed in r²SCAN+rVV10, with no atom moved, in r²SCAN0, which has 25% exact exchange at every range, with the rest of exchange and correlation from r²SCAN."], "in_general": "Bands and any moments are made self-consistent in the hybrid from the ground state's magnetic order, with atoms held and without spin–orbit coupling. The less a crystal screens, the more exact exchange it needs. In our tests against 125 nonmagnetic solids' measured gaps, HSE06 was mostly nearer where PBE0 gave under 5 eV, which averaged 0.5 too wide. PBE0 was nearer above. Beyond 6.5 eV both fell short. The DFT code gives the levels and the moments, and our own scripts find the band edges among them.", "caveats": ["Spin–orbit coupling, which is left out, may narrow this gap. In our tests on 257 tellurides, pooled over methods from PBE and r²SCAN to hybrids and G₀W₀, it took 0.2 eV off the gap in the median, and up to 0.6."]}, "notes": ["The DFT code calculated the crystal as relaxed in r²SCAN+rVV10, with no atom moved, in r²SCAN0, which has 25% exact exchange at every range, with the rest of exchange and correlation from r²SCAN."], "structure": {"cell": {"a": 17.595, "b": 4.084, "c": 10.542, "beta": 105.27}, "sites": [["Ga", "4i", 0.0629, 0, 0.0825], ["Ga", "4i", 0.2604, 0, 0.6987], ["Ga", "4i", 0.3623, 0, 0.5829], ["Te", "4i", 0.0409, 0, 0.3254], ["Te", "4i", 0.3395, 0, 0.3248], ["Te", "4i", 0.345, 0, 0.9481]], "relaxed_in": "r²SCAN+rVV10", "starting_structure": "a measured one from the Crystallography Open Database"}, "values": {"band_gap_by_r²SCAN0_in_eV": 2.49}, "notes_on_the_results": {"notes": ["Band gap (r²SCAN0): 2.49 eV, indirect, from the zone-boundary point k = (1, 0, −0.5) to a point near k = (0.95, 0, −0.29). At their nearest, the two edges' k-points lie 0.12 Å⁻¹ apart. The least direct gap is 2.52 eV, at a point near k = (1, 0, −0.37). Spin–orbit coupling, which is left out, may narrow this gap. In our tests on 257 tellurides, pooled over methods from PBE and r²SCAN to hybrids and G₀W₀, it took 0.2 eV off the gap in the median, and up to 0.6. r²SCAN+rVV10's own gap is 1.31 eV, and its least direct gap is 1.33 eV. Here k is in the reciprocal axes of the conventional cell."]}, "run_times": {"this_calculation": ["r²SCAN0 single point with band energies (12 atoms, 60 k-points, bands at 6 k-points): 4.0 min on 32 vCPUs (AMD EPYC)."]}}